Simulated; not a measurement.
{"formula": "TlMnCl3", "space_group": "Pm-3m", "property": "relaxed structure and ground state", "method": {"name": "LAK", "program": "VASP 6.6.1", "in_general": "The crystal is relaxed with density functional theory in VASP, a plane-wave PAW code, using LAK, a meta-GGA functional, with spin. DFT starts from a learned potential's guess (PET-MAD or PET-OMat) where that lies near the starting structure, and from the starting structure too where the guess goes far. A few collinear magnetic orders are tried wherever a moment survives, and the relaxation keeps the starting symmetry unless such an order lowers it. All this is at 0 K, for perfectly ordered crystals, without zero-point energy, spin–orbit coupling, a Hubbard U or long-range dispersion forces. VASP gives the energies, forces and stresses, and our own optimiser moves the atoms and the cell, with the stress corrected for the finite cutoff.", "caveats": ["Spin–orbit coupling, which is left out, may narrow this gap. In our tests on 202 insulators with thallium, pooled over methods from PBE and r²SCAN to hybrids and G₀W₀, it took 0.15 eV off the gap in the median, and up to 1.0."]}, "values": {"volume_Å3_per_atom": 25.87, "density_g_per_cm3": 4.7, "formation_energy_eV_per_atom": -1.664, "band_gap_eV": 4.01, "least_direct_gap_eV": 4.06, "magnetic_order": "antiferromagnetic", "net_spin_moment_μB_per_formula_unit": 0.0, "largest_atomic_spin_moment_μB": 4.43}, "structure": {"cell": {"a": 5.057}, "sites": [["Tl", "1a", 0, 0, 0], ["Mn", "1b", 0.5, 0.5, 0.5], ["Cl", "3c", 0, 0.5, 0.5]], "relaxed_in": "LAK", "starting_structure": "a calculated one from the Materials Project", "before_relaxation": {"space_group": "Pm-3m", "cell": {"a": 5.069}, "sites": [["Tl", "1a", 0, 0, 0], ["Mn", "1b", 0.5, 0.5, 0.5], ["Cl", "3c", 0, 0.5, 0.5]]}}, "notes_on_the_results": {"notes": ["Relaxed TlMnCl₃: space group Pm-3m, 5 atoms in the primitive cell, 25.87 Å³ per atom, 4.70 g/cm³", "Neighbours: Tl has 12 Cl at 3.58 Å [TlCl₁₂ cuboctahedron]. Mn has 6 Cl at 2.53 Å [MnCl₆ octahedron]. Cl has 2 Mn at 2.53 Å (180° apart) and 4 Tl at 3.58 Å.", "Formation energy: −1.664 eV per atom, from hcp Tl (space group P6_3/mmc), antiferromagnetic δ-Mn (space group Im-3m, not its usual form) and Cl₂ molecules.", "Magnetism: antiferromagnetic, with no net moment. Spins are opposed in all of the Mn–Mn pairs at 5.06 Å and in none at 7.15 Å. The spins form alternating (111) layers, 2.9 Å apart. The pairs that Cl bridges at over 140° are Mn–Cl–Mn at 5.06 Å (180°), all opposed. The moments within atomic spheres, whose radii are about 0.4 of each atom's shortest bond and so grow with it, are Mn ±4.43 μB.", "This is the lowest state found from four collinear starts. On the structure relaxed from parallel spins, rougher runs with fewer k-points give the states these energies in meV per Mn, by the share of Mn–Mn pairs that are opposed: this order (all at 5.07 Å), −78; 2/3 at 5.07 Å, −55; 1/3 at 5.07 Å, −28; parallel, 0. With each relaxed and with the full k-points, this state lies 73 meV per Mn below parallel spins.", "Band gap (LAK): 4.01 eV, indirect. The least direct gap is 4.06 eV. That is in the zone of the magnetic cell, which is twice as large as the crystal's primitive cell and folds its bands. Spin–orbit coupling, which is left out, may narrow this gap. In our tests on 202 insulators with thallium, pooled over methods from PBE and r²SCAN to hybrids and G₀W₀, it took 0.15 eV off the gap in the median, and up to 1.0."]}, "run_times": {"this_calculation": ["The learned potential PET-OMat, first guess at the structure, which DFT may not use (5 atoms): 7 s on 4 vCPUs (AMD EPYC).", "VASP, LAK single point, 5 runs (spin-polarised, light settings): from 50 s (5 atoms, 32 k-points) to 3.3 min (10 atoms, 16 k-points) on 4 vCPUs (AMD EPYC), summing to 10 min.", "The learned potential PET-OMat, finite-difference Hessian to precondition DFT's relaxation, 3 runs: from 8 s (5 atoms) to 10 s (10 atoms) on 4 vCPUs (AMD EPYC), summing to 27 s.", "VASP, LAK relaxation (5 atoms, 54 k-points, spin-polarised, 3 steps): 5.0 min on 4 vCPUs (AMD EPYC).", "VASP, LAK relaxation, 2 runs (spin-polarised, 3 steps): 3.7 min (5 atoms, 256 k-points) and 6.1 min (10 atoms, 5×5×5 k-mesh) on 16 vCPUs (AMD EPYC).", "VASP, LAK single point with band energies (10 atoms, 5×5×5 k-mesh, bands at 27 k-points, spin-polarised): 6.5 min on 16 vCPUs (Intel Xeon).", "Together these used 5.4 vCPU-hours."]}}